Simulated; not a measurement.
{"formula": "BiMn2O5", "space_group": "Pbam", "property": "relaxed structure and ground state", "method": {"name": "RPBE", "program": "dft", "in_general": "The crystal is relaxed with density functional theory in a plane-wave PAW code, using RPBE, a GGA functional, with spin. DFT starts from a learned potential's guess (PET-MAD or PET-OMat) where that lies near the starting structure, and from the starting structure too where the guess goes far. A few collinear magnetic orders are tried wherever a moment survives, and the relaxation keeps the starting symmetry unless such an order lowers it. All this is at 0 K, for perfectly ordered crystals, without zero-point energy, spin–orbit coupling, a Hubbard U or long-range dispersion forces.", "caveats": ["Spin–orbit coupling, which is left out, may narrow or close this gap. In our tests on 266 insulators with bismuth, pooled over methods from PBE and r²SCAN to hybrids and G₀W₀, it took 0.45 eV off the gap in the median, and up to 1.7."]}, "caution": "Some of these results are doubtful; see the notes after them.", "structure": {"cell": {"a": 7.749, "b": 8.663, "c": 5.828}, "sites": [["Bi", "4g", 0.163, 0.3336, 0], ["Mn", "4e", 0, 0, 0.2617], ["Mn", "4h", 0.096, 0.6474, 0.5], ["O", "4f", 0, 0.5, 0.2869], ["O", "4g", 0.1519, 0.0549, 0], ["O", "4h", 0.1438, 0.0726, 0.5], ["O", "8i", 0.1107, 0.7988, 0.2549]], "relaxed_in": "RPBE", "starting_structure": "a measured one from the Crystallography Open Database", "before_relaxation": {"space_group": "Pbam", "cell": {"a": 7.54, "b": 8.534, "c": 5.766}, "sites": [["Bi", "4g", 0.1597, 0.3357, 0], ["Mn", "4e", 0, 0, 0.262], ["Mn", "4h", 0.093, 0.646, 0.5], ["O", "4f", 0, 0.5, 0.281], ["O", "4g", 0.147, 0.075, 0], ["O", "4h", 0.147, 0.082, 0.5], ["O", "8i", 0.114, 0.824, 0.25]]}}, "values": {"volume_Å3_per_atom": 12.23, "density_g_per_cm3": 6.77, "formation_energy_eV_per_atom": -1.458, "band_gap_eV": 1.12, "least_direct_gap_eV": 1.13, "magnetic_order": "antiferromagnetic", "net_spin_moment_μB_per_formula_unit": 0.0, "largest_atomic_spin_moment_μB": 3.09}, "measured": ["Measured at an unlisted temperature: a = 7.540 Å, b = 8.534 Å and c = 5.766 Å (Niizeki and Wachi, Zeitschrift für Kristallographie 127, 173, 1968; COD 9008146). The relaxed volume is 5.5% larger. In the measured cell, the relaxed fractional coordinates put every atom within 0.22 Å of its measured place. One Mn atom's nearest neighbours in the measured crystal include O at 1.73 Å, and in the relaxed one those two lie 1.94 Å apart."], "notes_on_the_results": {"notes": ["Relaxed BiMn₂O₅: space group Pbam, 32 atoms in the primitive cell, 12.23 Å³ per atom, 6.77 g/cm³", "Neighbours: Bi has 8 O at 2.32 to 2.83 Å. Mn1 has 6 O (2 at 1.89, 2 at 1.94 and 2 at 1.98 Å) [MnO₆ octahedron, angles 80 to 98°]. Mn2 has 5 O (2 at 1.93, 2 at 1.94 and 1 at 2.12 Å) [MnO₅ square pyramid]. O1 and O2 have 2 Mn at 1.93 to 1.98 Å (100° apart) and 2 Bi at 2.39 to 2.54 Å. O3 has 3 Mn (2 at 1.89 and 1 at 2.12 Å, the nearest two 95° apart). O4 has 2 Mn at 1.94 Å (124° apart) and 2 Bi at 2.32 and 2.83 Å. The shortest Mn–Mn distance is 2.78 Å, Bi–Mn 3.35 Å and Bi–Bi 3.83 Å.", "DFT ends in this structure both from the starting structure and from a learned potential's guess.", "Formation energy: −1.458 eV per atom, from rhombohedral Bi (space group R-3m), α-Mn (space group I-43m, taken as ferrimagnetic, unlike the real metal) and O₂ molecules.", "Magnetism: antiferromagnetic, with no net moment. Spins are parallel out to 2.78 Å, and opposed in all of the Mn2–Mn2 pairs at 2.96 Å and in all of the Mn1–Mn1 pairs at 3.05 Å. The moments within atomic spheres, whose radii are about 0.4 of each atom's shortest bond and so grow with it, are Mn1 ±2.33; Mn2 ±3.09 and ±3.06 μB.", "This is the lowest state found from 50 collinear starts. On the structure relaxed from parallel spins, rougher runs with fewer k-points give the states these energies in meV per Mn, by the share of pairs that are opposed: this order (none of Mn1–Mn1 at 2.81 Å, all of Mn2–Mn2 at 2.97 Å, all of Mn1–Mn1 at 3.05 Å and all of Mn1–Mn2 at 3.69 Å), −31; all of Mn1–Mn1 at 2.81 Å, all of Mn2–Mn2 at 2.97 Å, none of Mn1–Mn1 at 3.05 Å, half of Mn1–Mn2 at 3.69 Å and all of Mn2–Mn2 at 4.26 Å, −28; all of Mn1–Mn1 at 2.81 Å, all of Mn2–Mn2 at 2.97 Å, none of Mn1–Mn1 at 3.05 Å, half of Mn1–Mn2 at 3.69 Å and none of Mn2–Mn2 at 4.26 Å, −28; parallel, 0. With each relaxed and with the full k-points, this state lies 37 meV per Mn below parallel spins. The list leaves out further states, from −26 up.", "This order shifts atoms by up to 0.01 Å, which is averaged out in the structure above.", "Band gap (RPBE): 1.12 eV, indirect. The least direct gap is 1.13 eV. That is in the zone of the magnetic cell, which is twice as large as the crystal's primitive cell and folds its bands. Spin–orbit coupling, which is left out, may narrow or close this gap. In our tests on 266 insulators with bismuth, pooled over methods from PBE and r²SCAN to hybrids and G₀W₀, it took 0.45 eV off the gap in the median, and up to 1.7."]}, "run_times": {"this_calculation": ["The learned potential PET-OMat, first guess at the structure, which DFT may not use (32 atoms): 13 s on 4 vCPUs (AMD EPYC).", "RPBE single point, 12 runs (32 atoms, spin-polarised): from 16 s to 54 s (both of those: 36 k-points, light settings) on 4 vCPUs (AMD EPYC), summing to 6.8 min.", "RPBE single point, 52 runs (spin-polarised): from 7 s (32 atoms, 54 k-points, light settings) to 2.1 min (64 atoms, 64 k-points) on 16 vCPUs, summing to 24 min.", "RPBE relaxation, 6 runs (spin-polarised): from 32 s (32 atoms, 48 k-points, 8 steps) to 98 s (32 atoms, 48 k-points, 7 steps) on 16 vCPUs, summing to 5.8 min.", "RPBE single point with band energies, 3 runs (64 atoms, 64 k-points, spin-polarised): from 1.8 min (bands at 22 k-points) to 3.3 min (bands at 39 k-points) on 16 vCPUs, summing to 7.7 min.", "Together these used 10 vCPU-hours."]}}